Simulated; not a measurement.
{"subject": "Diffusion of Mg along the Σ3 (111)[1-10] symmetric tilt boundary of W (bcc)", "series": ["Solutes and the host's own atoms diffusing along the Σ3 (111)[1-10] symmetric tilt boundary of W (bcc), in which the moving element changes", "Diffusion of Mg along grain boundaries of W (bcc), in which the boundary changes", "Diffusion of Mg along the Σ3 (111)[1-10] symmetric tilt boundary of metals, in which the host changes"], "method": "Plane-wave PAW r²SCAN, at a cutoff of 330 eV, with no spin–orbit coupling, zero-point energy, tunnelling or entropy. The periodic cell has 120 sites and one defect, 9.0 Å from its images. Its size is fixed, as are the atoms at its second boundary, 14.1 Å away. The perfect crystal's cell has 128 sites, and meshes that are about as dense. A learned potential proposed the defect's forms and the hops between them, some of several atoms at once, within about 4.5 Å of the boundary. An optimiser of ours then relaxed on r²SCAN's forces the forms that might be lowest, and the forms and saddles of the lowest routes, aiming at 0.03 eV/Å, on 6 k-points and with a Gaussian smearing of 0.25 eV. Those runs had no spin. Hops in which atoms pass from site to site in a ring round the cell were left out. Each relaxed hop was traced from end to end, in steps that move no atom by more than about 1 Å, so a short one may have no points but its ends and its top. No frequencies were calculated. Each energy is a single point on 30 k-points, with a search for lower electronic states, extrapolated from a smearing of 0.15 eV. There the program solves a few k-points and interpolates to the rest, and the search's trials take a coarser mesh. The other methods are such single points on r²SCAN's deciding structures, on 30 k-points, scaled to their own volume of W: PBEsol (330 eV, lengths × 0.9952) and RPBE (330 eV, lengths × 1.0091). Lengths, charges and moments are r²SCAN's. A route is a chain of hops that carries Mg on without end, at least partly along the named direction, and its migration barrier is its highest point over that defect's lowest form. A guest and its vacancy or extra atom travel together, within about half the cell's width, so routes on which they part are left out. Each activation energy counts from the lowest state in its own cell, so where the boundary binds the mover it can have a higher one than the crystal and still carry more. An activation energy adds the cost of forming that defect from the lowest state of Mg in the same cell, with the host's atoms taken from or given to the perfect crystal.", "known_errors": "In random cases without a gap, a second search, twice as hard and on another potential, changed the easiest direction's value by 0.03 eV on average (2% of the mean value), and by over 0.1 eV in 4 of 32, and the other direction's by 0.02 eV on average (1% of the mean value), and by over 0.1 eV in 3 of 32. In tests, mostly of metals' grain boundaries, a new search in a cell of about twice the area changed the easiest direction's value by 0.15 eV on average (8% of the mean value), and by over 0.1 eV in 7 of 12, and the other direction's by 0.13 eV on average (6% of the mean value), and by over 0.1 eV in 3 of 11. One ordered boundary or interface at 0 K isn't a real one, which is more disordered and has many routes.", "lab_check": "This sort missed its lab check, of activation energies in metals. Differences between guests in one metal were off by 0.41 eV, or 148% of their measured size. Differences between metals' self-diffusion were off by 0.50 eV, or 54% of their measured size. Most guests' measurements are of the triple product, which includes segregation, and were compared with the route's top over the guest in the perfect crystal. The median of three of our higher-energy boundaries stood for a polycrystal. Each was taken in its easiest direction, though a real polycrystal needs the harder ones too.", "clean_boundary": {"method": "r²SCAN", "crystal": "bcc", "sigma": 3, "disorientation_deg": 60.0, "energy_J_m2": 2.584, "excess_volume_A": 0.36, "work_of_separation_J_m2": 5.09, "roomiest_hole_radius_A": 2.16, "roomiest_hole_radius_in_the_bulk_A": 1.77, "repeat_in_coincidence_cells": 1, "found_by": "A search of 3,312 trials on interatomic potentials, ranked by the learned PET-MAD, varied the grains' slide, the boundary's number of atoms and its repeat, at the crystal's composition. r²SCAN relaxed the lowest candidates, and this is the lowest of those that ended soundly, or the simplest that ties with it. Another form lies within 3% of its energy."}, "in_the_perfect_crystal": [{"defect": "Mg on a site", "searched": {"PET-MAD": {"starts": 5, "forms": 1}, "r²SCAN": {"forms": 1}}, "forms": [{"form": "A", "Mg": {"neighbours_A": {"W": [2.78, 2.78, 2.78, 2.78, 2.78, 2.78, 2.78, 2.78, 3.14, 3.14, 3.14, 3.14, 3.14, 3.14]}, "next_atom_beyond_those_A": 4.49, "Voronoi_volume_A3": 16.3, "from_the_nearest_W_site_A": 0.0, "Bader_charge_e": 1.59}, "over_the_lowest_form_eV": {"r²SCAN": 0.0}}], "lowest_form_over_the_lowest_state_of_Mg_here_eV": {"r²SCAN": 0.0, "PBEsol": 0.0, "RPBE": 0.0}}, {"defect": "Mg in place of W, with one W vacancy", "searched": {"PET-MAD": {"starts": 25, "forms": 6, "paths": 14}, "r²SCAN": {"forms": 2, "paths": 2}}, "forms": [{"form": "A", "Mg": {"neighbours_A": {"W": [2.75, 2.75, 2.75, 2.83, 2.83, 2.83, 2.95, 3.03, 3.03, 3.03, 3.26, 3.26, 3.26]}, "next_atom_beyond_those_A": 4.28, "Voronoi_volume_A3": 18.3, "from_the_nearest_W_site_A": 0.2, "Bader_charge_e": 1.58}, "emptiest_W_site_before_it_was_emptied": {"neighbours_A": {"W": [2.74, 2.74, 2.74, 2.74, 2.74, 2.74, 2.74, 2.74, 3.17, 3.17, 3.17, 3.17, 3.17, 3.17]}, "next_atom_beyond_those_A": 4.48, "Voronoi_volume_A3": 15.9}, "nearest_atom_to_that_site_now_A": 2.54, "Mg_to_that_A": 2.54, "over_the_lowest_form_eV": {"r²SCAN": 0.0}}, {"form": "B", "Mg": {"neighbours_A": {"W": [2.78, 2.78, 2.79, 2.79, 2.79, 2.79, 2.79, 2.79, 3.13, 3.13, 3.13, 3.14, 3.15, 3.15]}, "next_atom_beyond_those_A": 4.47, "Voronoi_volume_A3": 16.3, "from_the_nearest_W_site_A": 0.01, "Bader_charge_e": 1.59}, "emptiest_W_site_before_it_was_emptied": {"neighbours_A": {"W": [2.74, 2.74, 2.74, 2.74, 2.74, 2.74, 2.74, 2.74, 3.17, 3.17, 3.17, 3.17, 3.17, 3.17]}, "next_atom_beyond_those_A": 4.48, "Voronoi_volume_A3": 15.9}, "nearest_atom_to_that_site_now_A": 2.69, "Mg_to_that_A": 4.47, "over_the_lowest_form_eV": {"r²SCAN": 0.24}}], "lowest_form_over_the_lowest_state_of_Mg_here_eV": {"r²SCAN": 3.39, "PBEsol": 3.26, "RPBE": 3.03}, "main_hops": [{"hop": 1, "between_forms": ["A", "A"], "atoms_that_move_A": [["Mg", 2.34]], "Mg_at_the_top": {"neighbours_A": {"W": [2.7, 2.7, 2.7, 2.7, 2.7, 2.7]}, "next_atom_beyond_those_A": 3.4, "Voronoi_volume_A3": 19.9, "Bader_charge_e": 1.56}, "top_over_its_two_ends_eV": {"r²SCAN": [0.68, 0.68]}, "top_over_the_lowest_form_eV": {"r²SCAN": 0.68}}, {"hop": 2, "between_forms": ["A", "B"], "atoms_that_move_A": [["W", 2.66]], "W_at_the_top": {"neighbours_A": {"W": [2.67, 2.67, 2.67, 2.69, 2.69, 2.7]}, "next_atom_beyond_those_A": 3.22, "Voronoi_volume_A3": 19.4, "Bader_charge_e": 0.03}, "top_over_its_two_ends_eV": {"r²SCAN": [1.93, 1.68]}, "top_over_the_lowest_form_eV": {"r²SCAN": 1.93}}], "lowest_route_in_any_direction": {"hops_in_a_repeat": 7, "repeat_A": 2.74, "highest_hop": 2, "migration_barrier_eV": {"r²SCAN": 1.93, "PBEsol": 1.78, "RPBE": 1.7}}}, {"defect": "Mg as an interstitial, or on a site beside an interstitial W atom", "not_calculated": "The learned potential put this defect's forms, and any routes that it found, over 1 eV above another's."}], "at_the_boundary": [{"defect": "Mg on a site", "searched": {"PET-MAD": {"starts": 21, "forms": 5}, "r²SCAN": {"forms": 2}}, "forms": [{"form": "A", "Mg": {"height_A": 0.0, "neighbours_A": {"W": [2.9, 2.91, 2.93, 2.93, 2.93, 2.93, 2.94, 2.94, 3.25, 3.25, 3.25, 3.25, 3.25, 3.25]}, "next_atom_beyond_those_A": 4.48, "Voronoi_volume_A3": 19.5, "from_the_nearest_W_site_A": 0.01, "Bader_charge_e": 1.58}, "over_the_lowest_form_eV": {"r²SCAN": 0.0}}], "lowest_form_over_the_lowest_state_of_Mg_here_eV": {"r²SCAN": 0.0, "PBEsol": 0.0, "RPBE": 0.0}}, {"defect": "Mg in place of W, with one W vacancy", "searched": {"PET-MAD": {"starts": 86, "forms": 70, "paths": 122}, "r²SCAN": {"forms": 14, "paths": 10, "further_tops_looked_at": 5}}, "forms": [{"form": "A", "Mg": {"height_A": 1.35, "neighbours_A": {"W": [2.82, 2.82, 2.84, 2.84, 2.87, 2.87, 3.18, 3.19, 3.25, 3.27, 3.31, 3.31]}, "next_atom_beyond_those_A": 3.69, "Voronoi_volume_A3": 19.9, "from_the_nearest_W_site_A": 0.75, "Bader_charge_e": 1.58}, "emptiest_W_site_before_it_was_emptied": {"height_A": 1.24, "neighbours_A": {"W": [2.49, 2.62, 2.7, 2.7, 2.7, 2.87, 2.87, 2.87, 3.07, 3.07, 3.07]}, "next_atom_beyond_those_A": 4.15, "Voronoi_volume_A3": 16.0}, "nearest_atom_to_that_site_now_A": 2.22, "Mg_to_that_A": 2.22, "host_atoms_well_off_their_sites": 3, "over_the_lowest_form_eV": {"r²SCAN": 0.0}}, {"form": "B", "Mg": {"height_A": 1.37, "neighbours_A": {"W": [2.53, 2.53, 2.82, 2.83, 2.86, 2.97, 2.97, 2.99, 2.99, 3.02, 3.02]}, "next_atom_beyond_those_A": 4.13, "Voronoi_volume_A3": 17.1, "from_the_nearest_W_site_A": 0.18, "Bader_charge_e": 1.53}, "emptiest_W_site_before_it_was_emptied": {"height_A": 1.24, "neighbours_A": {"W": [2.49, 2.62, 2.7, 2.7, 2.7, 2.87, 2.87, 2.87, 3.07, 3.07, 3.07]}, "next_atom_beyond_those_A": 4.15, "Voronoi_volume_A3": 16.0}, "nearest_atom_to_that_site_now_A": 1.85, "Mg_to_that_A": 4.48, "host_atoms_well_off_their_sites": 3, "over_the_lowest_form_eV": {"r²SCAN": 0.77}}, {"form": "C", "Mg": {"height_A": 1.38, "neighbours_A": {"W": [2.52, 2.53, 2.82, 2.83, 2.83, 2.99, 3.0, 3.02, 3.02, 3.02, 3.03]}, "next_atom_beyond_those_A": 4.11, "Voronoi_volume_A3": 17.2, "from_the_nearest_W_site_A": 0.22, "Bader_charge_e": 1.53}, "emptiest_W_site_before_it_was_emptied": {"height_A": 1.24, "neighbours_A": {"W": [2.49, 2.62, 2.7, 2.7, 2.7, 2.87, 2.87, 2.87, 3.07, 3.07, 3.07]}, "next_atom_beyond_those_A": 4.15, "Voronoi_volume_A3": 16.0}, "nearest_atom_to_that_site_now_A": 1.72, "Mg_to_that_A": 4.49, "host_atoms_well_off_their_sites": 3, "over_the_lowest_form_eV": {"r²SCAN": 0.83}}, {"form": "D", "Mg": {"height_A": 1.4, "neighbours_A": {"W": [2.51, 2.51, 2.77, 2.77, 2.78, 2.85, 2.85, 2.86, 2.86, 2.86, 2.86]}, "next_atom_beyond_those_A": 4.15, "Voronoi_volume_A3": 15.3, "from_the_nearest_W_site_A": 0.15, "Bader_charge_e": 1.54}, "emptiest_W_site_before_it_was_emptied": {"height_A": 2.0, "neighbours_A": {"W": [2.7, 2.7, 2.7, 2.74, 2.74, 2.74, 2.75, 3.19, 3.19, 3.19, 3.27, 3.27, 3.27]}, "next_atom_beyond_those_A": 4.0, "Voronoi_volume_A3": 17.4}, "nearest_atom_to_that_site_now_A": 1.68, "Mg_to_that_A": 5.2, "host_atoms_well_off_their_sites": 3, "over_the_lowest_form_eV": {"r²SCAN": 0.89}}], "lowest_form_over_the_lowest_state_of_Mg_here_eV": {"r²SCAN": 1.26, "PBEsol": 1.17, "RPBE": 1.12}, "main_hops": [{"hop": 1, "between_forms": ["B", "A"], "atoms_that_move_A": [["Mg", 2.16], ["W", 1.88], ["W", 1.02], ["W", 0.97]], "Mg_at_the_top": {"height_A": 1.42, "neighbours_A": {"W": [2.7, 2.7, 2.7, 2.73, 2.75, 2.78, 2.79, 3.12, 3.28, 3.34, 3.46, 3.5]}, "next_atom_beyond_those_A": 3.98, "Voronoi_volume_A3": 18.1, "Bader_charge_e": 1.54}, "top_over_its_two_ends_eV": {"r²SCAN": [0.48, 1.25]}, "top_over_the_lowest_form_eV": {"r²SCAN": 1.25}}, {"hop": 2, "between_forms": ["D", "C"], "atoms_that_move_A": [["W", 0.97], ["W", 0.95]], "W_at_the_top": {"height_A": 1.35, "neighbours_A": {"W": [2.55, 2.6, 2.66, 2.71, 2.75, 2.83, 2.86]}, "next_atom_beyond_those_A": 3.18, "Voronoi_volume_A3": 17.5, "Bader_charge_e": -0.05}, "top_over_its_two_ends_eV": {"r²SCAN": [0.4, 0.46]}, "top_over_the_lowest_form_eV": {"r²SCAN": 1.29}}], "lowest_route_along_[1-10]": {"hops_in_a_repeat": 10, "repeat_A": {"[1-10]": 2.24, "[11-2]": 3.88}, "highest_hop": 2, "migration_barrier_eV": {"r²SCAN": 1.29, "PBEsol": 1.26, "RPBE": 1.24}}, "lowest_route_along_[11-2]": {"hops_in_a_repeat": 10, "repeat_A": {"[1-10]": 2.24, "[11-2]": 3.88}, "highest_hop": 2, "migration_barrier_eV": {"r²SCAN": 1.29, "PBEsol": 1.26, "RPBE": 1.24}}}, {"defect": "Mg as an interstitial, or on a site beside an interstitial W atom", "searched": {"PET-MAD": {"starts": 97, "forms": 23, "paths": 598}, "r²SCAN": {"forms": 2, "paths": 1, "further_tops_looked_at": 2}}, "forms": [{"form": "A", "Mg": {"height_A": 0.0, "neighbours_A": {"W": [2.35, 2.35, 2.68, 2.68, 2.68, 2.88, 2.88, 2.88, 2.88, 2.88, 2.88]}, "next_atom_beyond_those_A": 3.96, "Voronoi_volume_A3": 14.3, "from_the_nearest_W_site_A": 2.0, "Bader_charge_e": 1.52}, "over_the_lowest_form_eV": {"r²SCAN": 0.0}}, {"form": "B", "Mg": {"height_A": 0.0, "neighbours_A": {"W": [2.7, 2.76, 2.76, 2.98, 2.98, 3.02, 3.03, 3.03, 3.03, 3.2, 3.21, 3.21, 3.21]}, "next_atom_beyond_those_A": 3.67, "Voronoi_volume_A3": 18.8, "from_the_nearest_W_site_A": 0.22, "Bader_charge_e": 1.58}, "W_atom_farthest_off_a_site": {"height_A": 0.0, "neighbours_A": {"W": [2.36, 2.37, 2.69, 2.7, 2.87, 2.87, 2.87, 2.87, 2.97, 2.97], "Mg": [2.7]}, "next_atom_beyond_those_A": 3.9, "Voronoi_volume_A3": 14.6, "from_the_nearest_W_site_A": 2.0}, "Mg_to_that_A": 2.7, "host_atoms_well_off_their_sites": 1, "over_the_lowest_form_eV": {"r²SCAN": 0.09}}], "lowest_form_over_the_lowest_state_of_Mg_here_eV": {"r²SCAN": 1.23, "PBEsol": 1.27, "RPBE": 1.3}, "main_hops": [{"hop": 1, "between_forms": ["A", "B"], "atoms_that_move_A": [["Mg", 2.48], ["W", 2.44]], "Mg_at_the_top": {"height_A": 0.0, "neighbours_A": {"W": [2.53, 2.59, 2.59, 2.64, 2.64, 2.77, 2.77]}, "next_atom_beyond_those_A": 3.12, "Voronoi_volume_A3": 17.2, "Bader_charge_e": 1.52}, "top_over_its_two_ends_eV": {"r²SCAN": [1.84, 1.75]}, "top_over_the_lowest_form_eV": {"r²SCAN": 1.84}}], "lowest_route_along_[1-10]": {"hops_in_a_repeat": 2, "repeat_A": {"[1-10]": 2.24, "[11-2]": 3.88}, "highest_hop": 1, "migration_barrier_eV": {"r²SCAN": 1.84, "PBEsol": 1.76, "RPBE": 1.6}}, "lowest_route_along_[11-2]": {"hops_in_a_repeat": 2, "repeat_A": {"[1-10]": 2.24, "[11-2]": 3.88}, "highest_hop": 1, "migration_barrier_eV": {"r²SCAN": 1.84, "PBEsol": 1.76, "RPBE": 1.6}}}], "result": {"in the perfect crystal": {"carried_in_r²SCAN_by": "Mg in place of W, with one W vacancy", "activation_energy_eV": {"r²SCAN": 5.32, "PBEsol": 5.04, "RPBE": 4.74}}, "along [1-10]": {"carried_in_r²SCAN_by": "Mg in place of W, with one W vacancy", "activation_energy_eV": {"r²SCAN": 2.54, "PBEsol": 2.43, "RPBE": 2.36}}, "along [11-2]": {"carried_in_r²SCAN_by": "Mg in place of W, with one W vacancy", "activation_energy_eV": {"r²SCAN": 2.54, "PBEsol": 2.43, "RPBE": 2.36}}, "segregation_energy_eV_negative_if_bound": {"r²SCAN": -0.77, "PBEsol": -0.64, "RPBE": -0.66}, "easiest_top_over_the_lowest_state_in_the_perfect_crystal_eV": {"r²SCAN": 1.77, "PBEsol": 1.79, "RPBE": 1.7}, "easiest_direction_less_the_perfect_crystal_eV": {"r²SCAN": -2.77, "PBEsol": -2.61, "RPBE": -2.38}, "agreement": "The methods agree on the sign. In r²SCAN, PBEsol and RPBE the activation energy is lower along the boundary. They span 0.39 eV, or 14% of the largest.", "with_the_segregation_energy_counted": {"about": "That difference plus the segregation energy is the change in the activation energy of the flux of Mg, while it's dilute and in equilibrium with the perfect crystal. A strongly bound one soon fills its sites, and then gains less.", "easiest_direction_less_the_perfect_crystal_eV": {"r²SCAN": -3.54, "PBEsol": -3.25, "RPBE": -3.04}, "agreement": "The methods agree on the sign. In r²SCAN, PBEsol and RPBE that flux has a lower activation energy along the boundary. They span 0.50 eV, or 14% of the largest."}, "log10_rates": {"about": "The common logarithm of (kT/h) exp(−E/kT), per second, with that activation energy as E. The prefactor is assumed, and entropies and correlation are left out, so it may be off by a few powers of ten.", "at_100_C": {"easiest direction": {"r²SCAN": -21.4, "PBEsol": -19.9, "RPBE": -19.0, "spread": 2.4}, "perfect crystal": {"r²SCAN": -59.0, "PBEsol": -55.2, "RPBE": -51.1, "spread": 7.9}}, "at_400_C": {"easiest direction": {"r²SCAN": -5.9, "PBEsol": -5.0, "RPBE": -4.5, "spread": 1.4}, "perfect crystal": {"r²SCAN": -26.7, "PBEsol": -24.6, "RPBE": -22.3, "spread": 4.4}}}}, "structures": {"of": "Mg in place of W, with one W vacancy, at the boundary, relaxed in r²SCAN", "cell_A": [[8.9633, 0.0, 0.0], [4.4816, 7.7624, 0.0], [0.0, 0.0, 28.1601]], "boundary_at_z_A": 14.08, "symbols": "W W W W W W W W W W W W W W W W W W W W W W W W W W W W W W W W W W W W W W W W W W W W W W W W W W W W W W W W W W W W W W W W W W W W W W W W W W W W W W W W W W W W W W W W W W W W W W W W W W W W W W W W W W W W W W W W W W W W W W Mg", "lowest_form_A": [[0.0, 0.0, 0.0], [4.48, 2.59, 1.24], [2.24, 1.29, 2.0], [2.24, 1.29, 26.16], [4.48, 2.59, 26.92], [2.24, 3.88, 0.0], [6.72, 6.47, 1.24], [4.48, 5.18, 2.0], [4.48, 5.18, 26.16], [6.72, 6.47, 26.92], [4.48, 0.0, 0.0], [8.96, 2.59, 1.24], [6.72, 1.29, 2.0], [6.72, 1.29, 26.16], [8.96, 2.59, 26.92], [6.72, 3.88, 0.0], [11.2, 6.47, 1.24], [8.96, 5.18, 2.0], [8.96, 5.18, 26.16], [11.2, 6.47, 26.92], [-0.0, -0.0, 2.91], [4.47, 2.58, 3.88], [2.23, 1.29, 4.78], [-0.0, -0.0, 5.7], [4.46, 2.57, 6.64], [2.22, 1.28, 7.59], [0.0, 0.0, 8.49], [4.43, 2.55, 9.44], [2.21, 1.27, 10.49], [-0.04, -0.03, 11.3], [4.54, 5.21, 12.58], [0.07, 0.04, 14.16], [2.29, 1.32, 15.08], [4.5, 2.6, 15.98], [0.03, 0.02, 16.92], [2.27, 1.31, 17.84], [4.5, 2.6, 18.76], [0.02, 0.02, 19.69], [2.26, 1.31, 20.62], [4.5, 2.6, 21.53], [0.01, 0.01, 22.47], [2.25, 1.3, 23.38], [4.49, 2.59, 24.28], [0.0, 0.0, 25.24], [2.24, 3.88, 2.91], [6.72, 6.46, 3.88], [4.47, 5.17, 4.76], [2.23, 3.86, 5.7], [6.71, 6.47, 6.63], [4.47, 5.16, 7.51], [2.22, 3.84, 8.48], [6.7, 6.48, 9.43], [4.44, 5.16, 10.12], [2.21, 3.95, 11.3], [6.76, 6.69, 13.11], [4.53, 5.19, 15.13], [2.26, 3.92, 14.16], [6.75, 6.5, 16.0], [2.27, 3.91, 16.93], [4.51, 5.19, 17.86], [6.75, 6.49, 18.77], [2.26, 3.89, 19.69], [4.5, 5.18, 20.62], [6.74, 6.48, 21.53], [2.25, 3.89, 22.47], [4.49, 5.18, 23.39], [6.73, 6.47, 24.28], [2.24, 3.88, 25.24], [4.48, -0.0, 2.91], [8.96, 2.58, 3.88], [6.71, 1.29, 4.76], [4.46, -0.0, 5.7], [8.96, 2.57, 6.63], [6.71, 1.29, 7.51], [4.44, -0.0, 8.48], [8.96, 2.56, 9.43], [6.69, 1.27, 10.12], [4.53, -0.06, 11.31], [9.18, 2.51, 13.1], [6.78, 1.32, 12.58], [4.52, -0.0, 14.16], [6.76, 1.33, 15.13], [9.0, 2.6, 16.0], [4.52, 0.02, 16.92], [6.75, 1.31, 17.86], [8.99, 2.6, 18.77], [4.5, 0.02, 19.69], [6.74, 1.31, 20.62], [8.98, 2.6, 21.53], [4.5, 0.01, 22.47], [6.73, 1.3, 23.39], [8.97, 2.59, 24.28], [4.49, 0.0, 25.24], [6.72, 3.88, 2.92], [11.2, 6.46, 3.87], [8.96, 5.17, 4.76], [6.71, 3.87, 5.7], [11.19, 6.46, 6.62], [8.94, 5.16, 7.49], [6.7, 3.87, 8.47], [11.19, 6.46, 9.32], [8.95, 5.16, 10.09], [6.73, 3.88, 11.39], [11.25, 6.5, 13.3], [8.96, 5.18, 12.54], [6.75, 3.9, 14.15], [8.98, 5.18, 15.12], [11.24, 6.49, 16.02], [6.76, 3.9, 16.92], [8.99, 5.19, 17.86], [11.23, 6.49, 18.79], [6.75, 3.9, 19.69], [8.98, 5.18, 20.61], [11.22, 6.48, 21.53], [6.74, 3.89, 22.47], [8.97, 5.18, 23.39], [11.21, 6.47, 24.29], [6.73, 3.88, 25.24], [4.16, 2.4, 12.73]], "top_of_the_easiest_route_A": [[0.0, 0.0, 0.0], [4.48, 2.59, 1.24], [2.24, 1.29, 2.0], [2.24, 1.29, 26.16], [4.48, 2.59, 26.92], [2.24, 3.88, 0.0], [6.72, 6.47, 1.24], [4.48, 5.18, 2.0], [4.48, 5.18, 26.16], [6.72, 6.47, 26.92], [4.48, 0.0, 0.0], [8.96, 2.59, 1.24], [6.72, 1.29, 2.0], [6.72, 1.29, 26.16], [8.96, 2.59, 26.92], [6.72, 3.88, 0.0], [11.2, 6.47, 1.24], [8.96, 5.18, 2.0], [8.96, 5.18, 26.16], [11.2, 6.47, 26.92], [-0.0, -0.0, 2.92], [4.48, 2.59, 3.88], [2.24, 1.29, 4.77], [-0.0, -0.0, 5.7], [4.48, 2.58, 6.64], [2.24, 1.29, 7.53], [-0.02, -0.02, 8.48], [4.47, 2.6, 9.41], [2.22, 1.3, 10.18], [0.06, 0.03, 11.25], [3.31, 5.88, 12.69], [0.07, 0.04, 14.11], [2.23, 1.31, 15.22], [4.48, 2.6, 15.98], [-0.01, -0.02, 16.91], [2.25, 1.3, 17.86], [4.49, 2.59, 18.76], [0.01, 0.0, 19.67], [2.25, 1.3, 20.61], [4.49, 2.59, 21.52], [0.0, -0.0, 22.46], [2.24, 1.29, 23.38], [4.48, 2.59, 24.28], [0.0, 0.0, 25.24], [2.24, 3.88, 2.92], [6.72, 6.46, 3.88], [4.48, 5.17, 4.78], [2.24, 3.88, 5.71], [6.72, 6.46, 6.64], [4.47, 5.17, 7.56], [2.24, 3.9, 8.48], [6.71, 6.46, 9.41], [4.51, 5.15, 10.34], [2.21, 3.82, 11.27], [6.38, 6.12, 12.68], [4.55, 5.15, 15.03], [2.24, 3.83, 14.12], [6.72, 6.48, 15.96], [2.26, 3.91, 16.91], [4.48, 5.19, 17.82], [6.73, 6.48, 18.76], [2.25, 3.89, 19.67], [4.49, 5.18, 20.6], [6.73, 6.47, 21.52], [2.24, 3.88, 22.46], [4.48, 5.18, 23.38], [6.72, 6.47, 24.28], [2.24, 3.88, 25.24], [4.48, -0.0, 2.92], [8.96, 2.58, 3.88], [6.72, 1.29, 4.78], [4.48, -0.0, 5.7], [8.96, 2.58, 6.63], [6.72, 1.28, 7.54], [4.49, -0.01, 8.48], [8.96, 2.58, 9.36], [6.71, 1.31, 10.23], [4.37, 0.06, 11.24], [8.91, 2.57, 12.31], [4.59, 3.14, 12.71], [4.4, 0.08, 14.1], [6.74, 1.36, 15.18], [8.98, 2.59, 16.02], [4.51, -0.01, 16.9], [6.73, 1.29, 17.85], [8.97, 2.59, 18.77], [4.49, 0.0, 19.67], [6.73, 1.3, 20.61], [8.96, 2.59, 21.52], [4.49, 0.0, 22.46], [6.72, 1.29, 23.38], [8.97, 2.59, 24.28], [4.48, 0.0, 25.24], [6.72, 3.88, 2.92], [11.2, 6.46, 3.88], [8.96, 5.17, 4.78], [6.72, 3.88, 5.71], [11.2, 6.46, 6.65], [8.96, 5.18, 7.55], [6.71, 3.88, 8.47], [11.2, 6.45, 9.5], [8.92, 5.16, 10.25], [6.77, 3.83, 11.3], [6.64, 0.89, 12.74], [9.54, 5.65, 12.73], [6.8, 3.84, 14.05], [8.93, 5.15, 15.15], [11.21, 6.46, 15.85], [6.72, 3.89, 16.92], [8.98, 5.19, 17.84], [11.21, 6.47, 18.75], [6.72, 3.89, 19.67], [8.97, 5.18, 20.6], [11.21, 6.47, 21.52], [6.73, 3.88, 22.46], [8.97, 5.18, 23.38], [11.21, 6.47, 24.28], [6.72, 3.88, 25.24], [2.33, 1.27, 12.7]]}, "run_times": ["search for forms and paths on the learned potential PET-MAD, 23 runs (119 to 129 atoms): 1 to 3,265 s each on 8 vCPUs (AMD EPYC 9755).", "search for forms and paths on the learned potential PET-MAD, 5 runs (119 to 121 atoms): 24 to 1,731 s each on 16 vCPUs (AMD EPYC 9755, Intel Xeon 6975P-C, Intel Xeon Platinum 8488C).", "force constants on the learned potential PET-MAD, from which DFT's optimiser starts, 12 runs (119 to 121 atoms): 33 to 151 s each on 8 vCPUs (AMD EPYC 9755).", "r²SCAN relaxations of forms, paths and saddles in the DFT code, 16 runs (119 to 121 atoms): 10 to 83 s each on one H100.", "r²SCAN single point, with a search for lower electronic states, in the DFT code, 15 runs (119 to 128 atoms): 27 to 42 s each on one H100.", "PBEsol stresses of the perfect crystal, for its lattice, in the DFT code (1 atoms): 4 s on 16 vCPUs (AMD EPYC).", "PBEsol single point, with a search for lower electronic states, in the DFT code, 9 runs (119 to 128 atoms): 17 to 26 s each on one H100.", "RPBE stresses of the perfect crystal, for its lattice, in the DFT code (1 atoms): 5 s on 16 vCPUs (AMD EPYC).", "RPBE single point, with a search for lower electronic states, in the DFT code, 9 runs (119 to 128 atoms): 16 to 28 s each on one H100.", "r²SCAN single point, with a search for lower electronic states, in the DFT code, 2 runs (120 to 128 atoms): 241 to 453 s each on 16 vCPUs (AMD EPYC).", "PBEsol single point, with a search for lower electronic states, in the DFT code, 2 runs (120 to 128 atoms): 88 to 232 s each on 16 vCPUs (AMD EPYC).", "RPBE single point, with a search for lower electronic states, in the DFT code, 2 runs (120 to 128 atoms): 81 to 274 s each on 16 vCPUs (AMD EPYC).", "r²SCAN relaxations of forms, paths and saddles in the DFT code, 5 runs (127 to 128 atoms): 307 to 524 s each on 8 vCPUs (AMD EPYC 9755)."]}